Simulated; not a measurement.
{"material": "amorphous Ga₂₆S₇₄", "family": "selector and phase-change alloys", "design": {"base": "S", "second": "Ga", "second_percent": 26, "third": null, "third_percent": 0, "fourth": null, "fourth_percent": 0}, "nominal_atomic_percent": {"Ga": 26.0, "S": 74.0}, "method": "A learned potential (a NEP) made 4 melts of about 100 atoms at 1400 K. The DFT code then cooled them on r²SCAN+rVV10's own forces, from 1200 to 300 K at 14 K/ps under 0.3 GPa, at Γ, with large-core PAW datasets, a cutoff of 300 eV, a smearing of 0.15 eV, steps of 7 fs and a loose convergence of the electrons. It then relaxed the atoms and the volume at 0 K, with its usual datasets. The load was chosen to bring six trial glasses near their measured densities when a learned potential cooled them. So fast a quench leaves more disorder than a real glass has, and the composition may really crystallise or unmix. The DFT code calculated the cells in r²SCAN+rVV10 at Γ, without spin. A cell counts as relaxed if no force is over 0.15 eV/Å. A learned potential proposes how the ions follow a strain or a field, and directions in which it slides are pinned. That can leave one cell's modulus a fifth too high. The moduli are Voigt's averages, an upper bound. Neighbours are counted within 0.4 Å of the sum of their covalent radii but not across four-membered rings, and their means are over the atoms. The mean bond length averages each kind of bond's median. The formation energy is from the elements' crystals, in the same build and at the same cutoff but on their own k-meshes, with no correction. The electrons' responses are plain r²SCAN's. ε∞ and the Born charges are by perturbation theory, on a shifted 2×2×2 mesh. The spectrum is the DFT code's, of independent electrons on a 2×2×2 mesh, with the empty bands raised by HSE06's shift. Tauc's line is fitted where α is 100,000 to 400,000 per cm. The index is at 1550 nm, from that spectrum alone. The index leaves out the defects' absorption, below the Tauc gap or under 0.25 eV in r²SCAN. From that cut up to the foot of the range of Tauc's fit, or to 0.2 eV above the cut if that is higher, ε₂ is capped by a curve of Tauc's form, (1 − cut/E)², which is scaled to meet the spectrum there, so that ε₂ falls to zero with no step. That shape is a choice. The index's standard error holds the cut and the cap still. A nearly gapless cell's index can be a fifth from the others'. The gap between a cell's HSE06 levels is left out where its gap at Γ in r²SCAN+rVV10 is under 0.25 eV, as such a cell may have a lower state with spin.", "check_against_measurements": "None of these values has been checked against measurements.", "density_g_per_cm3": {"mean": 2.783, "standard_error": 0.019, "cells": 4}, "youngs_modulus_gpa": null, "refractive_index": {"mean": 2.145, "standard_error": 0.009, "cells": 4}, "static_dielectric_constant": {"mean": 7.563, "standard_error": 0.281, "cells": 3}, "tauc_gap_ev": {"mean": 2.475, "standard_error": 0.051, "cells": 4}, "mean_coordination": {"mean": 2.77, "standard_error": 0.006, "cells": 4}, "mean_bond_length_angstrom": {"mean": 2.248, "standard_error": 0.002, "cells": 4}, "formation_energy_ev_per_atom": {"mean": -0.391, "standard_error": 0.004, "cells": 4}, "reuss_lower_bound_on_youngs_modulus_gpa": null, "neighbours": {"Ga": {"S": {"number": 4.0, "median_distance_angstrom": 2.308}}, "S": {"Ga": {"number": 1.405, "median_distance_angstrom": 2.308}, "S": {"number": 0.932, "median_distance_angstrom": 2.069}}}, "spectrum": {"note": "Near and below the gap it includes the defect states that so fast a quench leaves. There one cell's transition can dominate, and so coarse a mesh can exaggerate it.", "photon_energy_ev": [1.5, 2.0, 2.5, 3.0, 3.5, 4.0, 4.5, 5.0, 5.5], "epsilon_2": [0.183, 0.107, 0.213, 0.675, 1.63, 2.821, 3.866, 4.541, 5.221]}, "each_cells_hse06_gap_between_levels_at_gamma_ev": [1.36, 2.438, null, 2.633], "hse06_shift_of_the_spectrum_ev": 0.709, "each_cells_refractive_index": [2.155, 2.143, 2.161, 2.121], "notes_on_the_results": {"why_null": "Values of youngs_modulus_gpa and reuss_lower_bound_on_youngs_modulus_gpa that aren't known to be sound are left out.", "remarks": ["Cell 3 gave no response to a field. Its gap in r²SCAN is under 0.25 eV, at Γ or on a 2×2×2 mesh, which is too narrow for a response to a field.", "HSE06's highest filled and lowest empty levels at Γ may be a defect's.", "HSE06's shift is how much further apart it puts the six levels on each side of the gap, on average, than r²SCAN does.", "Tauc's line is fitted to the cells' mean r²SCAN spectrum of independent electrons, raised by HSE06's shift, where α is 100,000 to 400,000 cm⁻¹.", "The cells that have a spectrum have a mean density of 2.783 g/cm³.", "The index depends on the place and the shape of its cut. With a linear ramp from 0.2 eV below the cut to 0.2 eV above it, in place of the cap, it would be 2.150."]}, "run_times": ["melt and quench on a learned NEP in LAMMPS, and an anneal on PET-MAD-S 1.6, of which only 4 hot melts are used here, 6 runs (100 atoms): 1,273 to 1,615 s each on 4 vCPUs (AMD EPYC).", "r²SCAN+rVV10 dynamics in the DFT code, for one of a quench's four stages, 16 runs (100 atoms): 248 to 459 s each on one H100.", "r²SCAN+rVV10 relaxation, 4 runs (100 atoms): 29 to 40 s each on 8 vCPUs (AMD EPYC).", "r²SCAN optical spectrum and HSE06 levels in the DFT code, 4 runs (100 atoms): 99 to 242 s each on 16 vCPUs (Intel Xeon).", "r²SCAN+rVV10 elastic constants in the DFT code, with the ions' moves proposed by the learned potential PET-MAD-S 1.6, 4 runs (100 atoms): 215 to 402 s each on 16 vCPUs (AMD EPYC, Intel Xeon).", "r²SCAN response to a field in the DFT code, 3 runs (100 atoms): 13 to 22 s each on one H100.", "r²SCAN+rVV10 force constants in the DFT code, along moves proposed by the learned potential PET-MAD-S 1.6, 3 runs (100 atoms): 173 to 277 s each on 16 vCPUs (AMD EPYC, Intel Xeon)."]}